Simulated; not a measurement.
{"formula": "NaMoO(P2O7)", "space_group": "P2_12_12_1", "property": "effective masses", "method": {"name": "r²SCAN+U without spin–orbit coupling or phonons, as the bare bands' conductivity masses, averaged over each edge's carriers at 300 K", "program": "The DFT code and BoltzTraP2 26.3.1"}, "notes": ["A carrier's mass is the harmonic mean over directions.", "The distance to the next band is the least at one k-point, among the states within 0.1 eV of the edge.", "The masses are averaged over magnetic domains.", "The moments are held in their order, which a real crystal may have lost at 300 K. Another order, even of nearly the same energy, can halve or double a heavy mass.", "Values are capped at 50 mₑ. A heavier mass is only rough, and the interpolation's noise can make it far too light.", "These masses can depend strongly on the U, and with the same U two codes differed by a quarter in one of our tests. Real carriers in such a crystal may hop as small polarons, which are left out.", "The remaining notes are on the crystal's structure and ground state.", "The gap in r²SCAN+U may be too narrow, but a U on Mo or W can also open a gap in a crystal that is really a metal.", "r²SCAN+U can choose the wrong magnetic order, or give one to a crystal that really has none.", "A U can give moments to a compound with one d electron that really has none, as it does the metal SrVO₃, and VO₂, whose ions really pair."], "caution": "Some of these results are doubtful; see the notes after them.", "structure": {"cell": {"a": 5.195, "b": 10.506, "c": 11.381}, "sites": [["Na", "4a", 0.2111, 0.1852, 0.3795], ["Mo", "4a", 0.2726, 0.4148, 0.1419], ["P", "4a", 0.2599, 0.1366, 0.681], ["P", "4a", 0.2956, 0.0904, 0.0412], ["O", "4a", -0.0976, 0.5469, 0.5493], ["O", "4a", 0.0137, 0.6659, 0.7742], ["O", "4a", -0.0612, 0.9574, 0.5034], ["O", "4a", 0.0435, 0.8407, 0.2786], ["O", "4a", 0.1756, 0.7969, 0.07], ["O", "4a", 0.2134, 0.7709, 0.5694], ["O", "4a", 0.2646, 0.9828, 0.6618], ["O", "4a", 0.2454, 0.5581, 0.2044]], "relaxed_in": "r²SCAN+U (U = 2.7 eV on Mo)", "starting_structure": "a calculated one from the Materials Project"}, "values": {"electron_mass_mₑ": "over 50", "electron_masses_by_direction_mₑ": {"along c": "over 50", "along b": "over 50", "along a": "over 50"}, "electron_density_of_states_mass_mₑ": 22, "effective_density_of_conduction_states_at_300_K_per_cm3": 2.6e+21, "distance_to_the_next_conduction_band_of_its_spin_eV": 0.0, "hole_mass_mₑ": 6.7, "hole_masses_by_direction_mₑ": {"along a": 2.2, "along c": "over 50", "along b": "over 50"}, "hole_density_of_states_mass_mₑ": 15, "effective_density_of_valence_states_at_300_K_per_cm3": 1.5e+21, "distance_to_the_next_valence_band_of_its_spin_eV": 0.0}, "ground_state": {"method": "r²SCAN+U", "program": "dft", "energy_above_hull_meV_per_atom": 4, "magnetic_order": "antiferromagnetic"}, "notes_on_the_results": {"notes": ["Electrons: 220 mₑ along c, 240 along b and 450 along a, with a harmonic mean of 270. Their density-of-states mass, with all bands and valleys, is 22.2 mₑ. At the edge's own wavevector, the next band of its spin lies 0.01 eV higher. Among the states within 0.1 eV of the edge, that vertical distance falls to zero.", "Holes: 2.24 mₑ along a, 290 along c and 1400 along b, with a harmonic mean of 6.67. Their density-of-states mass, with all bands and valleys, is 15.2 mₑ. Two bands of one spin meet at the edge, to within 5 meV.", "The magnetic cell is twice as large as the crystal's primitive cell. That folds the bands, so the next band can be the same one, brought from another wavevector.", "The remaining notes are on the crystal's structure and ground state.", "The crystal's relaxation moved far from the starting structure."], "on_the_method": {"known_error": "We have no test on magnets or on bands as narrow as its electrons' and holes', whose masses depend strongly on the functional and the U, and whose real carriers often hop as small polarons."}}, "run_times": {"this_property": ["r²SCAN+U single point with band energies, 7 runs (96 atoms, 36 k-points, spin-polarised): from 2.0 min (bands at 1 k-point) to 17 min (bands at 160 k-points) on 16 vCPUs (AMD EPYC), summing to 79 min.", "BoltzTraP2, band interpolation and Boltzmann transport (96 atoms, 24 bands, 100 irreducible k-points): 4 s on 4 vCPUs (Intel Xeon).", "Together these used 21 vCPU-hours."]}}